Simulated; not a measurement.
{"step": "CH3OH* → CH2OH* + H*", "covered_by": "Me-amd*, 4 in the cell, or 2.5 a nm²", "abbreviations": {"Me-amd": "N,N'-dimethylacetamidinate, C4H9N2"}, "face": "Ir(111)", "about": "Part of a network of reactions for the thermal atomic layer deposition of Ir on itself. The slab was cut from the crystal at rev-vdW-DF2's lattice (a = 3.859 Å), and is 11.1 Å thick, with its lowest 67% of atoms held. In rev-vdW-DF2's tests of this slab with Cl, CO and an adatom, a finer k-mesh than the energies' moved an energy of adsorption by up to 0.02 eV (1.0%), a wider cell (where the site was the same) by 0.05 eV (2.3%), and more held layers by 0.06 eV (2.9%), where the percentages are of those energies' mean size.", "method": "Plane-wave PAW DFT in our DFT code. rev-vdW-DF2 made the structures and vibrations, from starts that learned potentials proposed, and r²SCAN+rVV10, optB88-vdW and RPBE are single points on those structures. optB88-vdW is close kin to rev-vdW-DF2, so their agreement shows little. RPBE has no dispersion, so it binds large fragments too weakly, to the slab and to each other. A star marks what is adsorbed. Energies are electronic, with no zero-point energy unless they say so. PET-MAD ran with D3 dispersion. The slab is Ir150, with its lowest 100 atoms held, in a cell of 1.61 nm² by 30 Å, with a dipole correction. Its k-mesh is 2×2 shifted for structures and 3×3 shifted for energies, which are extrapolated from a Gaussian smearing of 0.2 eV. Each energy had a search for lower electronic states. rev-vdW-DF2's also tested for a magnet, and the other methods have spin only where it found one. In a bond or a structure the slab's atoms are marked (s) and the layer's (l), and z is from the slab's highest atom under the layer alone. Atoms count as bonded within 1.22 times the sum of their covalent radii plus 0.1 Å, and hollows of different stacking aren't told apart. Wavenumbers are with the slab held still, so by the reduced mass the stretch of a bond to one of its atoms is too low, by up to about half where that atom is much the lighter. The layer is held still too, so the stretch of a heavy atom's bond to one of its light atoms can be several times too low. The layer's copies are spectators, and whatever the equation names is added to them. Every structure has that same count, which stay whole on the slab but are arranged anew, and its energy is taken against the layer alone, as its own search arranged it, which needn't be the lowest way. What is added can squeeze the spectators into the rest of a small cell, which can cost more than on a wide face at this coverage. Only a metal atom that is added, bare or in a complex, may bond to spectators, and not if one of its ligands is their like. Any other bond to one counts as another species, and so as another step. Whether such a layer would form, or last at a process's temperature, isn't tested here. Each reactant and product is at its lowest found, in a cell of its own with the whole layer.", "the_layer_alone_in_rev-vdW-DF2": {"copies_by_their_bonds": {"N to 1 Ir (×2)": 4}}, "search": "The learned potential PET-MAD began 18 scans and 40 guesses with the bonds half made, tried tops in 112 further arrangements of the spectators, and refined the lowest. DFT tried 3 of its lowest paths, and a lower one may exist. Moves between sites, of the spectators too, are taken to be faster than the step.", "known_errors": ["Against 15 barriers of small molecules on Ru, Rh, Ir and NiAl, derived from measurements (three are those of functionals that match molecular beams, one of them RPBE), the mean absolute error was 0.41 eV (46% of the mean size) in rev-vdW-DF2, 0.50 (55%) in r²SCAN+rVV10, 0.35 (39%) in optB88-vdW and 0.16 (18%) in RPBE. On average rev-vdW-DF2 put the 7 from the gas 0.56 eV (77%) too low, the 5 splittings on the surface 0.29 eV (31%) too low and the 3 recombinations 0.28 eV (22%) too high. In rev-vdW-DF2, 29 differences between them of over 0.2 eV (0.87 on average) were 58% off, and 86% had the right sign. So rev-vdW-DF2 missed our pass mark (0.2 eV and 25%, with differences under 50% off and 85% right in sign). RPBE met it. Trends between faces are barely tested. No measured case had a halogen, a precursor or a large ligand, or was on Mo or a silicide.", "That check is of clean faces. Among spectators only two values were checked, water's binding among O on Ru and CO's barrier to burning among O on Rh (with 0.44 of a layer, against the measured 0.5), and the mean absolute error was 0.18 eV (20% of the mean size) in rev-vdW-DF2, 0.33 (37%) in r²SCAN+rVV10, 0.18 (21%) in optB88-vdW and 0.27 (30%) in RPBE. These are too few for a pass.", "A lower arrangement may exist. A fragment that is no step's reactant has seldom had such a start.", "Of 161 random states and tops on covered faces, a search twice as long from another seed found one lower by over 0.1 eV for 29 (18%), by 1.12 eV at most, and only a higher one for 25. It found one for 1 of the 2 that had none.", "In 14 random cases with no spin in the narrower cells, VASP's r²SCAN+rVV10 gave the saddles' heights over their two ends within 0.008 eV of this program's on average (1.0% of their mean size), and 0.04 eV at worst."], "outcome": "The top is a saddle that was converged on DFT's forces, with a negative curvature along its mode. DFT relaxations from its two sides gave the structures before and after it. Those could stop at 0.05 eV/Å, so either may be a shelf and no true minimum.", "top_above_the_reactants_eV": {"covered": {"rev-vdW-DF2": 0.81, "r²SCAN+rVV10": 0.72, "optB88-vdW": 0.94, "RPBE": 1.34, "range": "0.62 eV, 65% of their mean size (0.22 eV without RPBE)"}, "clean": {"rev-vdW-DF2": 0.72, "r²SCAN+rVV10": 0.75, "optB88-vdW": 0.81, "RPBE": 0.75}}, "top_above_the_free_molecule_eV": {"covered": {"rev-vdW-DF2": 0.12, "r²SCAN+rVV10": -0.04, "optB88-vdW": 0.14, "RPBE": 1.15, "range": "1.19 eV, 328% of their mean size (0.18 eV without RPBE)", "signs": "differ"}, "clean": {"rev-vdW-DF2": 0.02, "r²SCAN+rVV10": -0.15, "optB88-vdW": 0.08, "RPBE": 0.71}}, "top_above_the_products_eV": {"covered": {"rev-vdW-DF2": 0.86, "r²SCAN+rVV10": 0.98, "optB88-vdW": 0.89, "RPBE": 0.84, "range": "0.14 eV, 16% of their mean size (0.12 eV without RPBE)"}, "clean": {"rev-vdW-DF2": 0.95, "r²SCAN+rVV10": 1.07, "optB88-vdW": 0.97, "RPBE": 0.76}}, "reaction_energy_eV": {"covered": {"rev-vdW-DF2": -0.05, "r²SCAN+rVV10": -0.26, "optB88-vdW": 0.06, "RPBE": 0.5, "range": "0.76 eV, 349% of their mean size (0.32 eV without RPBE)", "signs": "differ"}, "clean": {"rev-vdW-DF2": -0.22, "r²SCAN+rVV10": -0.32, "optB88-vdW": -0.16, "RPBE": -0.01}}, "rise_of_the_top_from_the_clean_face_eV": {"rev-vdW-DF2": 0.1, "r²SCAN+rVV10": 0.11, "optB88-vdW": 0.06, "RPBE": 0.45, "range": "0.39 eV, 217% of their mean size (0.05 eV without RPBE)", "signs": "agree"}, "rates": {"about": "By transition-state theory, at kT/h over the highest in free energy of the top and the two sides, with no tunnelling, diffusion or count of equivalent paths. Where two fragments meet, a constant is per site, and is to be multiplied by both coverages. The adsorbate's atoms vibrate harmonically on a rigid slab, with imaginary modes and those under 50 cm⁻¹ raised to that, which understates the entropy of what is loosely bound. They leave out the layer's own vibrations and the entropy of its arrangements.", "°C": [200, 300, 400], "forward": {"rev-vdW-DF2_zero_point_change_to_the_top_eV": -0.14, "rev-vdW-DF2_prefactor_over_the_top_at_300_°C_per_s": "6.5e+11", "log10_rate_constant_per_s": {"rev-vdW-DF2": [4.6, 5.9, 6.8], "r²SCAN+rVV10": [5.6, 6.7, 7.5], "optB88-vdW": [3.2, 4.7, 5.8], "RPBE": [-1.0, 1.2, 2.8], "range": [6.6, 5.5, 4.7], "range_without_RPBE": [2.4, 2.0, 1.7]}}, "backward": {"rev-vdW-DF2_zero_point_change_to_the_top_eV": -0.06, "rev-vdW-DF2_prefactor_over_the_top_at_300_°C_per_s": "4.5e+13", "log10_rate_constant_per_s": {"rev-vdW-DF2": [5.0, 6.6, 7.7], "r²SCAN+rVV10": [3.8, 5.6, 6.9], "optB88-vdW": [4.8, 6.4, 7.5], "RPBE": [5.3, 6.8, 7.9], "range": [1.5, 1.2, 1.0], "range_without_RPBE": [1.2, 1.0, 0.8]}}, "from_the_gas": {"about": "Of an ideal gas that is trapped at every collision, and then either leaves or takes this step, on 15 sites a nm². It assumes a free way to where the path begins, which may be a ready hole in the layer, so the real chance may be orders of magnitude lower.", "collisions_per_site_and_s_at_10_Pa": [14000.0, 13000.0, 12000.0], "log10_chance_per_collision_if_the_way_in_is_free": {"rev-vdW-DF2": [-4.0, -3.9, -3.8], "r²SCAN+rVV10": [-2.4, -2.6, -2.6], "optB88-vdW": [-4.3, -4.1, -3.9], "RPBE": [-15.1, -13.0, -11.5], "range": [12.7, 10.4, 8.9], "range_without_RPBE": [1.9, 1.5, 1.3]}}}, "in_rev-vdW-DF2": {"apart": {"CH3OH*": "it lies clear of the slab", "CH2OH*": "C to 1 Ir; O to 1 Ir", "H*": "H to 1 Ir"}, "along_the_path": {"before": {"eV_against_the_top_on_the_structures_mesh": -0.76, "parting_C1–H3_Å": 1.1, "bonded": "it lies clear of the slab"}, "top": {"eV_against_the_top_on_the_structures_mesh": 0.0, "parting_C1–H3_Å": 1.49, "bonded": "C to 1 Ir; H to 1 Ir"}, "after": {"eV_against_the_top_on_the_structures_mesh": -0.58, "parting_C1–H3_Å": 2.33, "bonded": "C to 1 Ir; H to 2 Ir"}}, "at_the_top": {"bonds_to_the_slab_Å": {"C1–Ir(s)": [2.33], "H3–Ir(s)": [1.65]}, "own_bonds_Å": {"C1–H2": 1.1, "C1–H4": 1.1, "C1–O5": 1.39, "O5–H6": 0.99}, "bader_charge_e": -0.02, "bader_charges_e": {"C1": 0.42, "H2": 0.05, "H3": 0.04, "H4": 0.03, "O5": -1.09, "H6": 0.53}, "work_function_eV": {"the_layer_alone": 3.1, "with_it": 3.16}, "wavenumbers_cm-1": "787i 76 101 123 223 390 486 512 776 1019 1125 1159 1331 1413 1961 2895 2957 3242", "to_the_nearest_spectators_Å": ["H6–H(l) 2.44", "H3–H(l) 3.19", "O5–C(l) 3.36"], "structure_Å": "C1 0.00 0.00 2.36; H2 -1.06 0.27 2.26; H3 1.12 0.32 1.44; H4 0.49 0.74 3.02; O5 0.24 -1.28 2.87; H6 -0.05 -1.92 2.16; Ir(s) 0.27 0.10 0.05; H(l) -2.10 -2.91 3.02; H(l) 3.92 0.71 2.92; C(l) 2.55 -3.71 2.84"}}, "notes": ["CH3OH* is bound differently on the clean face (O to 1 Ir), so the two faces' values are of unlike states.", "Some of the clean face's values are from a cell of another width."], "run_times": ["a search for a fragment's layers with the learned potential PET-MAD (270 atoms): 10,262 s on 16 vCPUs (AMD EPYC).", "anneals by molecular dynamics, and relaxations with a learned potential, and not DFT (210 atoms): 48 s on one shared H100.", "relaxations with a learned potential, and not DFT (210 atoms): 1 s on one shared H100.", "rev-vdW-DF2 relaxation of a slab in our DFT code, 4 runs (210 atoms): 426 to 557 s each on 16 vCPUs (AMD EPYC).", "rev-vdW-DF2 single point on a slab in our DFT code, with a search for lower electronic states, 2 runs (210 to 216 atoms): 783 to 1,086 s each on 32 vCPUs (AMD EPYC, Intel Xeon).", "a search for a fragment's poses with the learned potential PET-MAD (156 atoms): 362 s on 16 vCPUs (AMD EPYC).", "a search for a step's saddles with the learned potential PET-MAD, 2 runs (156 to 216 atoms): 3,009 to 3,658 s each on 16 vCPUs (Intel Xeon).", "a search for a fragment's poses among spectators with the learned potential PET-MAD (216 atoms): 1,317 s on 16 vCPUs (AMD EPYC).", "rev-vdW-DF2 search for a saddle and its ends in our DFT code, with the learned potential PET-MAD choosing the steps (216 atoms): 3,978 s on 16 vCPUs (Intel Xeon).", "r²SCAN+rVV10 single point on a slab in our DFT code, with a search for lower electronic states, 2 runs (210 to 216 atoms): 405 to 612 s each on 32 vCPUs (AMD EPYC, Intel Xeon).", "optB88-vdW single point on a slab in our DFT code, with a search for lower electronic states, 2 runs (210 to 216 atoms): 171 to 194 s each on 32 vCPUs (AMD EPYC, Intel Xeon).", "RPBE single point on a slab in our DFT code, with a search for lower electronic states, 2 runs (210 to 216 atoms): 165 to 217 s each on 32 vCPUs (AMD EPYC, Intel Xeon).", "rev-vdW-DF2 single point on a slab in our DFT code, with a search for lower electronic states (210 atoms): 254 s on 16 vCPUs (Intel Xeon).", "rev-vdW-DF2 force constants of an adsorbate by finite differences in our DFT code (216 atoms): 7,690 s on 16 vCPUs (Intel Xeon)."]}